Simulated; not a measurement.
{"series": "Core levels of the products of the adsorption of fluorinating gases on bare monoclinic ZrO₂(-111)", "what_changes": "the gas", "about": "These values are gathered from the members' own records, and the series may have further members that aren't given here. A pair of members is compared in the methods that have both. The methods disagree on it if two put it in opposite orders, each by more than any stated margin, and it's otherwise too close to tell if one is within that margin. Signs are counted likewise. A percentage is null where the mean size is within the margin. Agreement between methods doesn't show that they're right.", "quantities": [{"quantity": "F 1s binding energy from the clean face's vacuum level, in eV", "methods_and_checks": ["Plane-wave PAW DFT in VASP 6.6.1, as the difference of total energies with and without a core hole, corrected on a surface for the hole's periodic images. Each functional takes the same structure, which r²SCAN+rVV10 in our DFT code relaxed, mostly from a learned potential's proposal. Each element's binding energies are tied to one measured line, so the functionals' agreement on their size shows little, and it's their changes between members that test them. The runs have a frozen core, and on our test molecules r²SCAN's 2p shifts of Al, Si, P and S were on average 6 to 7% larger than all-electron PySCF's, by up to 0.6 eV, and some metals' were off by as large a share or more. A small shift whose initial- and final-state parts nearly cancel can be off by a larger one. A member with unlike atoms of an element gives the sort that its note names. Unless the quantity names an element, that atom can be of another element from one member to the next, as the one that binds comes first. Outside metals each face has its own zero, its vacuum level, so a change of binding energy between faces includes that of their potentials, and spectra wouldn't show it as it stands. Members can differ in their site and coverage, and their own records have the known errors."], "members": [{"member": "HF", "note": "1s of F, bonded to Zr of the surface; its sort is unchecked against measurements", "r²SCAN": 689.01, "HSE06": 688.93, "PBEsol": 689.03}, {"member": "F2", "note": "1s of F, bonded to 3 Zr of the surface; its sort is unchecked against measurements", "r²SCAN": 690.34, "HSE06": 690.32, "PBEsol": 690.3}, {"member": "NF3", "note": "1s of F, bonded to 2 Zr of the surface; its sort is unchecked against measurements", "r²SCAN": 690.09, "HSE06": 690.11, "PBEsol": 690.05}, {"member": "SF4", "note": "1s of F, bonded to Zr of the surface; its sort is unchecked against measurements", "r²SCAN": 689.1, "HSE06": 689.04, "PBEsol": 689.13}, {"member": "ClF3", "note": "1s of F, bonded to 2 Zr of the surface; its sort is unchecked against measurements", "r²SCAN": 689.62, "HSE06": 689.59, "PBEsol": 689.63}, {"member": "XeF2", "note": "1s of F, bonded to 2 Zr of the surface; its sort is unchecked against measurements", "r²SCAN": 689.9, "HSE06": 689.85, "PBEsol": 689.89}], "agreement": {"margin": 0.1, "all methods": {"on_each_member's_sign": {"agree": 6, "disagree": 0}, "on_each_pair's_order": {"agree": 14, "disagree": 0, "too_close_to_tell": 1}}, "HSE06 against r²SCAN": {"on_each_member's_sign": {"agree": 6, "disagree": 0}, "on_each_pair's_order": {"agree": 14, "disagree": 0, "too_close_to_tell": 1}, "mean_difference": -0.0367, "mean_absolute_difference_as_percent_of_the_mean_size": 0.0, "mean_absolute_difference_in_changes_between_members_as_percent_of_their_mean_size": 6.5}, "PBEsol against r²SCAN": {"on_each_member's_sign": {"agree": 6, "disagree": 0}, "on_each_pair's_order": {"agree": 14, "disagree": 0, "too_close_to_tell": 1}, "mean_difference": -0.005, "mean_absolute_difference_as_percent_of_the_mean_size": 0.0, "mean_absolute_difference_in_changes_between_members_as_percent_of_their_mean_size": 5.6}}}, {"quantity": "shift of the named atom's line from the free molecule's, in eV", "methods_and_checks": ["Plane-wave PAW DFT in VASP 6.6.1, as the difference of total energies with and without a core hole, corrected on a surface for the hole's periodic images. Each functional takes the same structure, which r²SCAN+rVV10 in our DFT code relaxed, mostly from a learned potential's proposal. Each element's binding energies are tied to one measured line, so the functionals' agreement on their size shows little, and it's their changes between members that test them. The runs have a frozen core, and on our test molecules r²SCAN's 2p shifts of Al, Si, P and S were on average 6 to 7% larger than all-electron PySCF's, by up to 0.6 eV, and some metals' were off by as large a share or more. A small shift whose initial- and final-state parts nearly cancel can be off by a larger one. A member with unlike atoms of an element gives the sort that its note names. Unless the quantity names an element, that atom can be of another element from one member to the next, as the one that binds comes first. Outside metals each face has its own zero, its vacuum level, so a change of binding energy between faces includes that of their potentials, and spectra wouldn't show it as it stands. Members can differ in their site and coverage, and their own records have the known errors."], "members": [{"member": "HF", "note": "1s of F, bonded to Zr of the surface; counted from free HF's F bonded to H; its sort is unchecked against measurements", "r²SCAN": -5.3, "HSE06": -5.38, "PBEsol": -5.28}, {"member": "F2", "note": "1s of F, bonded to 3 Zr of the surface; counted from free F2's F bonded to F; its sort is unchecked against measurements", "r²SCAN": -6.4, "HSE06": -6.41, "PBEsol": -6.54}, {"member": "NF3", "note": "1s of F, bonded to 2 Zr of the surface; counted from free NF3's F bonded to N; its sort is unchecked against measurements", "r²SCAN": -4.71, "HSE06": -4.74, "PBEsol": -4.72}, {"member": "SF4", "note": "2p3/2 of S in F3S, bonded to 3 F, and to O of the surface; counted from free SF4's S bonded to 4 F; its own record has a doubt; its sort is unchecked against measurements. Its energy was slow to settle, probably as electrons drifted into a level that the hole pulls down, so every functional's value may include some or all of that transfer.", "r²SCAN": -2.95, "HSE06": -2.79, "PBEsol": -2.96}, {"member": "XeF2", "note": "3d5/2 of Xe, bonded to Zr of the surface; counted from free XeF2's Xe bonded to 2 F; its sort is unchecked against measurements", "r²SCAN": -3.9, "HSE06": -4.13, "PBEsol": -3.81}], "agreement": {"margin": 0.1, "all methods": {"on_each_member's_sign": {"agree": 5, "disagree": 0}, "on_each_pair's_order": {"agree": 10, "disagree": 0}}, "HSE06 against r²SCAN": {"on_each_member's_sign": {"agree": 5, "disagree": 0}, "on_each_pair's_order": {"agree": 10, "disagree": 0}, "mean_difference": -0.038, "mean_absolute_difference_as_percent_of_the_mean_size": 2.2, "mean_absolute_difference_in_changes_between_members_as_percent_of_their_mean_size": 10.2}, "PBEsol against r²SCAN": {"on_each_member's_sign": {"agree": 5, "disagree": 0}, "on_each_pair's_order": {"agree": 10, "disagree": 0}, "mean_difference": -0.01, "mean_absolute_difference_as_percent_of_the_mean_size": 1.2, "mean_absolute_difference_in_changes_between_members_as_percent_of_their_mean_size": 5.9}}}, {"quantity": "shift from the substrate's own line, of a surface atom that the species has changed, in eV", "methods_and_checks": ["Plane-wave PAW DFT in VASP 6.6.1, as the difference of total energies with and without a core hole, corrected on a surface for the hole's periodic images. Each functional takes the same structure, which r²SCAN+rVV10 in our DFT code relaxed, mostly from a learned potential's proposal. Each element's binding energies are tied to one measured line, so the functionals' agreement on their size shows little, and it's their changes between members that test them. The runs have a frozen core, and on our test molecules r²SCAN's 2p shifts of Al, Si, P and S were on average 6 to 7% larger than all-electron PySCF's, by up to 0.6 eV, and some metals' were off by as large a share or more. A small shift whose initial- and final-state parts nearly cancel can be off by a larger one. A member with unlike atoms of an element gives the sort that its note names. Unless the quantity names an element, that atom can be of another element from one member to the next, as the one that binds comes first. Outside metals each face has its own zero, its vacuum level, so a change of binding energy between faces includes that of their potentials, and spectra wouldn't show it as it stands. Members can differ in their site and coverage, and their own records have the known errors."], "members": [{"member": "HF", "note": "3d5/2 of surface Zr bonded to 6 O, and to F of the species; its sort is unchecked against measurements", "r²SCAN": 0.14, "HSE06": 0.14, "PBEsol": 0.13}, {"member": "F2", "note": "3d5/2 of surface Zr bonded to 5 O, and to 2 F of the species; its sort is unchecked against measurements", "r²SCAN": 0.55, "HSE06": 0.59, "PBEsol": 0.53}, {"member": "NF3", "note": "3d5/2 of surface Zr bonded to 6 O, and to F of the species; its sort is unchecked against measurements", "r²SCAN": 0.22, "HSE06": 0.24, "PBEsol": 0.2}, {"member": "SF4", "note": "3d5/2 of surface Zr bonded to 6 O, and to F of the species; its sort is unchecked against measurements", "r²SCAN": 0.08, "HSE06": 0.09, "PBEsol": 0.09}, {"member": "ClF3", "note": "3d5/2 of surface Zr bonded to 5 O, and to 2 F of the species; its sort is unchecked against measurements", "r²SCAN": 0.21, "HSE06": 0.24, "PBEsol": 0.2}, {"member": "XeF2", "note": "3d5/2 of surface Zr bonded to 6 O, and to 2 F of the species; its sort is unchecked against measurements", "r²SCAN": 0.09, "HSE06": 0.11, "PBEsol": 0.08}], "agreement": {"margin": 0.1, "all methods": {"on_each_member's_sign": {"agree": 4, "disagree": 0, "too_close_to_tell": 2}, "on_each_pair's_order": {"agree": 9, "disagree": 0, "too_close_to_tell": 6}}, "HSE06 against r²SCAN": {"on_each_member's_sign": {"agree": 4, "disagree": 0, "too_close_to_tell": 2}, "on_each_pair's_order": {"agree": 9, "disagree": 0, "too_close_to_tell": 6}, "mean_difference": 0.02, "mean_absolute_difference_as_percent_of_the_mean_size": 9.3, "mean_absolute_difference_in_changes_between_members_as_percent_of_their_mean_size": 9.3}, "PBEsol against r²SCAN": {"on_each_member's_sign": {"agree": 4, "disagree": 0, "too_close_to_tell": 2}, "on_each_pair's_order": {"agree": 9, "disagree": 0, "too_close_to_tell": 6}, "mean_difference": -0.01, "mean_absolute_difference_as_percent_of_the_mean_size": 6.2, "mean_absolute_difference_in_changes_between_members_as_percent_of_their_mean_size": 6.4}}}]}